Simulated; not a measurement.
{"formula": "BaCuN", "space_group": "P4_2/mmc", "property": "relaxed structure and formation energy", "method": {"name": "r²SCAN", "program": "dft", "known_error": "On compounds other than oxides and halides in our tests, it missed measured formation enthalpies by 0.06 eV per atom and volumes by 1.6% on average. Its competing phases and elements may have used any of our builds. Put on one zero, their energies agreed within 0.13 meV per atom in nine of ten, but about one magnetic run in fifty ended in another state."}, "notes": ["A learned potential took the relaxation's first steps, and DFT finished it. No distortion of lower symmetry was looked for, except any that an order of spins or orbitals brings, so the crystal may be unstable against one.", "The hull is built from a list of measured and predicted phases of these elements, in the same method. Most of those were relaxed by a learned potential and then loosely by DFT, which in a few left the potential's cell as it was.", "In our tests the cohesive energies of 22 transition metals missed by 0.4 eV per atom on average, and a compound carries its elements' errors in proportion.", "The formation energy is relative to bcc Ba, fcc Cu and N₂ molecules."], "caution": "Some of these results are doubtful; see the notes after them.", "values": {"formation_energy_eV_per_atom": -0.391, "energy_above_hull_meV_per_atom": 99, "cohesive_energy_eV_per_atom": 3.96, "band_gap_eV": 0.0, "states_at_fermi_level_per_eV_per_atom": 0.15, "unenhanced_sommerfeld_coefficient_mJ_per_K2_per_mol_of_atoms": 0.35, "density_g_per_cm3": 6.1, "volume_Å3_per_atom": 19.49, "magnetic_order": "none", "dimensions_of_bonding": 3, "is_polar": false, "nearest_neighbours_Å": {"Cu–N": 1.89, "Ba–N": 2.79}, "neighbours": {"Ba": "4 N at 2.79 Å and 8 Cu at 3.37 Å", "Cu": "2 N at 1.89 Å (180° apart) and 8 Ba at 3.37 Å", "N": "2 Cu at 1.89 Å (180° apart) and 4 Ba at 2.79 Å [NCu₂Ba₄ octahedron, angles 85 to 95°]"}, "shortest_distances_of_other_pairs_Å": {"Ba–Ba": 3.78, "Cu–Cu": 3.78}, "lowest_mixture_of_other_formulas": [{"formula": "Ba6Cu3N5", "space_group": "P4_2mc", "share_of_atoms": 0.667, "formation_energy_eV_per_atom": -0.532, "structure_is_by_analogy": true}, {"formula": "Cu", "share_of_atoms": 0.191}, {"formula": "BaN2", "space_group": "C2/c", "share_of_atoms": 0.143, "formation_energy_eV_per_atom": -0.68, "structure_is_from": "the Materials Project"}], "energy_above_that_mixture_meV_per_atom": 62}, "measured": ["Measured on BaCuN (C2/c): volume 20.67 Å³/atom (diffraction)."], "structure": {"cell": {"a": 3.775, "c": 8.203}, "sites": [["Ba", "2e", 0, 0, 0.25], ["Cu", "2b", 0.5, 0.5, 0], ["N", "2c", 0, 0.5, 0]], "relaxed_in": "r²SCAN", "before_relaxation": {"source": "a calculated one from the Alexandria database", "space_group": "P4_2/mmc", "cell": {"a": 3.825, "c": 8.226}, "sites": [["Ba", "2e", 0, 0, 0.25], ["Cu", "2b", 0.5, 0.5, 0], ["N", "2c", 0, 0.5, 0]]}}, "notes_on_the_results": {"notes": ["The states at the Fermi level are averaged over about 0.1 eV. Its bands overlap so little that this average may be what gives it most of them, so they and the Sommerfeld coefficient are only rough.", "Through its 4 N, Ba shares edges with 2 Ba, and corners with 8 Ba (Ba–N–Ba 85 to 180°). That count leaves out Cu.", "The crystal lies 99 meV per atom above another structure of this formula, a measured one (COD 1005050) in space group C2/c. That structure has a formation energy of −0.489 eV per atom and 20.7 Å³ per atom, and is listed with 18 atoms in its primitive cell. On its own mesh of k-points, that structure's gap is 0.1 eV in r²SCAN (a full calculation, which looks between those k-points, may find it up to 1 eV narrower, or closed).", "No lower state came from starting with parallel spins.", "Any gap is under 0.05 eV, as the valence and conduction bands touch or nearly do.", "Its bands, in r²SCAN, touch or overlap only slightly, and that functional can close a real gap."]}, "run_times": {"relaxation_and_ground_state": ["The learned potential PET-MAD, first guess at the structure, which DFT may not use (6 atoms): 8 s on 4 vCPUs (AMD EPYC).", "r²SCAN single point, 6 runs (6 atoms): from 9 s (726 k-points) to 15 s (294 k-points, spin-polarised, light settings) on 4 vCPUs (Intel Xeon), summing to 69 s.", "r²SCAN relaxation (6 atoms, 144 k-points, 4 steps): 6 s on 4 vCPUs (Intel Xeon).", "r²SCAN single point with band energies, 3 runs (6 atoms, 384 k-points): from 14 s (bands at 76 k-points) to 19 s (bands at 177 k-points) on 4 vCPUs (Intel Xeon), summing to 47 s.", "r²SCAN single point with band energies (6 atoms, 384 k-points, bands at 553 k-points): 9 s on 16 vCPUs (Intel Xeon).", "Together these used 11 vCPU-minutes."]}}